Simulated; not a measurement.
{"formula": "Co3O4", "space_group": "Fd-3m", "property": "the optical frequencies, with the atoms that move in each", "method": {"name": "lattice dynamics at Γ, starting from the crystal as relaxed in revPBE+D3", "program": "our DFT code", "run_in": "revPBE+D3", "as_run": ["Our DFT code calculated the vibrations at Γ by perturbation theory in revPBE+D3, for the relaxed crystal, in its magnetic order."], "in_general": "The harmonic frequencies at the zone centre of the primitive cell are calculated in the ground state's own method and magnetic order, for a metal or an insulator. They leave out the longitudinal shift, anharmonicity and the rest of the zone, so they can't show that a crystal is stable. Against 15 or more crystals' measurements, r²SCAN's and HSE06's highest frequency was typically 2 or 3% off, more if soft. Our DFT code gives the force constants, or VASP the forces on displaced atoms, from which our own scripts take them. The scripts impose the crystal's symmetry and the acoustic sum rule, and find the modes."}, "notes": ["Our DFT code calculated the vibrations at Γ by perturbation theory in revPBE+D3, for the relaxed crystal, in its magnetic order."], "caution": "Some of these results are doubtful; see the notes after them.", "structure": {"origin_choice": 2, "cell": {"a": 8.067}, "sites": [["Co", "8a", 0.125, 0.125, 0.125], ["Co", "16d", 0.5, 0.5, 0.5], ["O", "32e", 0.2625, 0.2625, 0.2625]], "relaxed_in": "revPBE+D3", "starting_structure": "a measured one from the Crystallography Open Database"}, "values": {"lowest_optical_vibration_at_Γ_in_cm⁻¹": 186, "highest_vibration_at_Γ_without_the_longitudinal_shift_in_cm⁻¹": 637}, "notes_on_the_results": {"notes": ["Optical vibrations at Γ in cm⁻¹, each with the element that has the largest share of its kinetic energy: 186 (×3, 92% Co), 213 (×3, 87% Co), 225 (×3, 80% Co), 339 (×2, 97% Co), 369 (×3, 94% Co), 428 (×3, 100% O), 450 (100% Co), 456 (×2, 100% O), 495 (×3, 80% O), 496 (×3, 95% O), 518 (×2, 97% O), 531 (×3, 67% O), 580 (×3, 97% O), 605 (×3, 88% O), 635 (100% O), 637 (100% O). In a polar crystal these are the transverse frequencies.", "Each element's frequency in cm⁻¹, if one of its atoms moved in every primitive cell, all in step, with the other atoms held, as a root mean square over sites and directions: Co 315 and O 508. The root mean square of all the frequencies at Γ, with the three acoustic ones as zero, is 436 cm⁻¹."], "on_the_method": {"caveats": ["D3's coefficients change steeply with this crystal's size, which may have given it a false cell, energy, modulus or magnetic order."]}}, "run_times": {"this_calculation": ["Our DFT code, revPBE+D3 DFPT Γ-point phonons with their ground state (14 atoms, 7×7×7 k-mesh, spin-polarised): 2.5 min on 16 vCPUs (AMD EPYC)."]}}